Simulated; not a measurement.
{"formula": "LaMg3Bi3", "space_group": "R-3", "property": "point defect", "of": {"defect": "Ce on La's site"}, "method": {"name": "r²SCAN+rVV10 supercell at one k-point, searched from several starting structures in PBEsol, corrected for its size, and set against HSE06's band edges", "program": "VASP 6.6.1, with our DFT code for the band edges and the permittivity, our DFT code for the search for higher spins, and pydefect 0.10.1 for the correction", "known_error": "Levels of a 4f shell weren't checked against measurement, but in r²SCAN Eu's lay 1.1 and 2.9 eV nearer the valence band, in two crystals, than an empirical model of spectra puts them; formation energies were 0.5 eV off for Schottky and Frenkel pairs, nearly all in halides, and a like calculation of neutral oxygen vacancies was 0.8 eV off."}, "notes": ["Charges from +1 to −3 were calculated, in a supercell of 56 atoms whose images lie 12.2 Å apart. There, at one mean-value k-point, away from Γ, VASP relaxed 19 defect structures with PBEsol, and then, with r²SCAN+rVV10, the best at each charge that the defect held. A relaxation stops, often at its first step in the second functional, once it is predicted to gain under 4 meV more in the first or 8 meV in the second, and that gain is counted. One that runs out of steps may have up to 50 meV left. The size correction (after Kumagai and Oba) uses a static permittivity of 18 to 24 by axis.", "Only the nearest neighbours are listed, so longer bonds may be left out.", "The remaining notes are on the crystal's structure and ground state.", "Without spin–orbit coupling, the gap in r²SCAN+rVV10 of a compound of Pb, Bi or Po can be far wider than the real one, as it is in PbTe and Bi₂Te₃.", "With spin–orbit coupling a gap in r²SCAN+rVV10 is usually too narrow, so it needn't be nearer the real one than the gap without."], "caution": "Some of these results are doubtful; see the notes after them.", "structure": {"cell": {"a": 8.25, "c": 22.95}, "sites": [["La", "6c", 0, 0, 0.1663], ["Mg", "18f", 0.0022, 0.3343, 0.6235], ["Bi", "18f", 0.0014, 0.3319, 0.42]], "relaxed_in": "r²SCAN+rVV10", "starting_structure": "a guess, made by putting other elements into another crystal's structure, and relaxing or resizing it with learned potentials"}, "values": {"host_band_gap_eV": 1.04, "stable_charges": [0], "further_charges_may_be_stable": true, "transition_levels": [], "formation_energy_with_fermi_level_at_valence_band_top_eV": {"0": -0.01, "-1": 1.38}, "formation_energy_with_fermi_level_in_mid_gap_eV": -0.01, "growth_for_these_energies": {"favours_the_defect": "most", "chemical_potentials_from_elements_at_0_K_eV": {"Ce": -2.36, "La": -2.66}, "in_equilibrium_with": ["solid CeMg₃Bi₃ (structure by analogy)"]}, "unpaired_electrons": {"0": 1}}, "ground_state": {"method": "r²SCAN+rVV10", "program": "our DFT code", "energy_above_hull_meV_per_atom": 0, "magnetic_order": "none"}, "notes_on_the_results": {"notes": ["Aligned by the mean electrostatic potential, HSE06's valence-band top lies 0.05 eV below r²SCAN+rVV10's, and its conduction-band bottom 0.05 eV above r²SCAN+rVV10's, whose gap is 0.95 eV with the supercell's settings. These values leave out spin–orbit coupling, which narrows the ground state's gap by 0.48 eV. Unless it is said below, a deep level stays put while those edges move, so its depth changes by that edge's shift.", "The defect seems to be neutral at every Fermi level, with no level in the gap. It isn't known whether the defect can turn positive. No negative state was found to be stable in the gap (though the crossing (0/−1) lies only 0.35 eV inside the conduction band).", "At a charge of 0, with one unpaired electron and 92% of the atoms' spin on one Ce, it has 6 Bi at 3.29 to 3.31 Å and 6 Mg at 3.94 Å, where La had 6 Bi at 3.31 Å and 6 Mg at 3.94 to 3.97 Å.", "Where a closed shell's last filled and first empty orbitals lay close in energy and were at least partly localised, our DFT code relaxed it in r²SCAN+rVV10 both without spin and as a triplet. For the charge of +1, where they lay 0.35 eV apart, the triplet puts a hole into the valence band, and so isn't counted as a state of the defect; its total energy is 0.18 eV lower than the closed shell's. With the true, wider gap the defect might hold such a triplet, so the spin at +1 is unsure in r²SCAN+rVV10. No state with opposed spins and no net moment was sought.", "For the charge of +1 the higher spin is passed over only for how its spread carriers are counted. With the true, wider gap the defect might hold them otherwise than in r²SCAN+rVV10, and that spin might then be the lower. So the energy at a charge of +1 turns on that, and isn't settled.", "Where Ce has a partly filled d or f shell, its levels are less sure, since r²SCAN misplaces such a shell. Spin–orbit coupling is left out, though it is strong in the f shell of Ce. Much of the conduction-band bottom lies on La, whose 4f levels r²SCAN+rVV10 misplaces, so the defect's levels are less sure than usual.", "These numbers aren't settled, and are only for information. With the Fermi level at the valence-band top, the formation energy came out at 0.28 eV at a charge of +1.", "With the Fermi level at the valence-band top, the formation energy is 4.95 eV at a charge of −3. By these runs that charge is never stable, and in a larger cell the defect may not keep it.", "When neutral it costs about nothing, so it mixes freely with the host."]}, "run_times": {"this_property": ["Our DFT code, r²SCAN single point, 2 runs (14 atoms): 7 s (25 k-points) and 18 s (98 k-points) on 4 vCPUs (AMD EPYC).", "Our DFT code, r²SCAN single point with band energies, 2 runs (14 atoms, 25 k-points): 8 s (bands at 32 k-points) and 15 s (bands at 44 k-points) on 16 vCPUs (AMD EPYC).", "Our DFT code, r²SCAN single point with band energies (14 atoms, 25 k-points, bands at 15 k-points): 11 s on 4 vCPUs (AMD EPYC).", "Our DFT code, HSE06 single point with band energies (14 atoms, 50 k-points, bands at 1 k-point): 2.5 min on 16 vCPUs (AMD EPYC).", "Our DFT code, r²SCAN single point with band energies (14 atoms, 50 k-points, bands at 4 k-points): 26 s on 4 vCPUs (Intel Xeon).", "Our DFT code, r²SCAN DFPT Γ-point phonons, permittivity and Born charges with their ground state (14 atoms, 4×4×4 k-mesh, 6×6×6 k-mesh for the density and further k-points of its own for the field's response): 3.4 min on 16 vCPUs (AMD EPYC).", "pydefect, finite-size charge corrections, 22 runs: 2 to 4 s each on 4 vCPUs, summing to 54 s.", "Our DFT code, r²SCAN+rVV10 relaxation of a supercell's atoms, to compare its spins, 2 runs (56 atoms, 1 k-point, 2 steps): 1.9 min and 4.3 min (spin-polarised) on 4 vCPUs (Intel Xeon).", "Its runs, timed or not, include those on the perfect crystal, and any on an element, but not those behind its hull of competing phases."]}}